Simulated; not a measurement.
{"formula": "Rb2Te2Se3", "space_group": "C2/m", "property": "relaxed structure and formation energy", "method": {"name": "r²SCAN+rVV10", "program": "dft"}, "notes": ["DFT took every step of the relaxation. No distortion of lower symmetry was looked for, except any that an order of spins or orbitals brings, so the crystal may be unstable against one.", "The values with spin–orbit coupling rest on a further run, with no atom moved. All the others leave it out.", "The hull is built from a list of measured and predicted phases of these elements, in the same method. Most of those were relaxed by a learned potential and then loosely by DFT, which in a few left the potential's cell as it was.", "The states at the Fermi level are averaged over about 0.1 eV.", "A label such as Se1 counts that element's sites, in the structure's order.", "The formation energy is relative to bcc Rb, trigonal Te and trigonal Se."], "caution": "Some of these results are doubtful; see the notes after them.", "structure": {"cell": {"a": 13.796, "b": 5.204, "c": 7.176, "beta": 103.32}, "sites": [["Rb", "4i", 0.3577, 0, 0.7843], ["Te", "4i", 0.0829, 0, 0.6873], ["Se", "2a", 0, 0, 0], ["Se", "4i", 0.3546, 0, 0.2971]], "relaxed_in": "r²SCAN+rVV10", "before_relaxation": {"source": "a calculated one from the Alexandria database", "space_group": "C2/m", "cell": {"a": 15.145, "b": 5.001, "c": 7.347, "beta": 100.18}, "sites": [["Rb", "4i", 0.3538, 0, 0.795], ["Te", "4i", 0.0885, 0, 0.6975], ["Se", "2a", 0, 0, 0], ["Se", "4i", 0.3407, 0, 0.2935]]}}, "values": {"formation_energy_eV_per_atom": -0.638, "energy_above_hull_meV_per_atom": 91, "cohesive_energy_eV_per_atom": 2.75, "band_gap_eV": 0.0, "states_at_fermi_level_per_eV_per_atom": 0.29, "unenhanced_sommerfeld_coefficient_mJ_per_K2_per_mol_of_atoms": 0.68, "density_g_per_cm3": 4.39, "volume_Å3_per_atom": 35.81, "magnetic_order": "none", "formation_energy_with_spin_orbit_eV_per_atom": -0.639, "band_gap_with_spin_orbit_eV": 0.0, "states_at_fermi_level_with_spin_orbit_per_eV_per_atom": 0.29, "dimensions_of_bonding": 3, "is_polar": false, "nearest_neighbours_Å": {"Te–Se": 2.74, "Rb–Se": 3.41}, "neighbours": {"Rb": "7 Se at 3.41 to 4.14 Å and 1 Te at 3.69 Å [2 more Te at 4.23 Å]", "Te": "3 Se at 2.74 Å, 1 Te at 3.10 Å and 1 Rb at 3.69 Å", "Se1": "2 Te at 2.74 Å (180° apart) and 4 Rb at 3.41 Å", "Se2": "2 Te at 2.74 Å (144° apart) and 5 Rb at 3.49 to 4.14 Å"}, "lowest_mixture_of_other_formulas": [{"formula": "Rb2TeSe4", "space_group": "C2/m", "share_of_atoms": 0.5, "formation_energy_eV_per_atom": -0.749, "structure_is_from": "the Materials Project"}, {"formula": "Rb2TeSe2", "space_group": "Cmc2_1", "share_of_atoms": 0.357, "formation_energy_eV_per_atom": -0.992, "structure_is_from": "our own calculations"}, {"formula": "Te", "share_of_atoms": 0.143}], "energy_above_that_mixture_meV_per_atom": 91, "lower_form_from_a_second_start": {"space_group": "C2/m", "cell": {"a": 15.217, "b": 4.796, "c": 6.732, "beta": 91.23}, "sites": [["Rb", "4i", 0.3751, 0, 0.765], ["Te", "4i", 0.1217, 0, 0.6957], ["Se", "2a", 0, 0, 0], ["Se", "4i", 0.3039, 0, 0.2512]]}}, "notes_on_the_results": {"notes": ["Through its 3 Se, Te shares corners with 3 Te (Te–Se–Te 144 to 180°). That count leaves out Rb.", "Started from a learned potential's guess instead, DFT relaxes the crystal into another form, with space group C2/m and 35.08 Å³ per atom, which is 19 meV per atom lower.", "Neighbours in that form: Rb has 6 Se at 3.43 to 3.63 Å and 3 Te (1 at 3.87 and 2 at 3.92 Å) [2 more Te at 4.35 Å]. Te has 3 Se (2 at 2.67 and 1 at 2.79 Å) and 3 Rb (1 at 3.87 and 2 at 3.92 Å). Se1 has 2 Te at 2.79 Å (180° apart) and 4 Rb at 3.43 Å. Se2 has 2 Te at 2.67 Å (128° apart) and 4 Rb (1 at 3.47, 1 at 3.60 and 2 at 3.63 Å).", "The other values and the later notes are of the crystal, and not of that form.", "Another structure of this formula, one from Alexandria in space group C2/m too but with its atoms arranged differently, lies 19 meV per atom below the crystal. That structure has a formation energy of −0.657 eV per atom and 35.1 Å³ per atom, and is listed with 7 atoms in its primitive cell. On its own mesh of k-points, that structure's gap is zero in r²SCAN+rVV10.", "No moments survive from a start with parallel spins.", "Its electrons could fill whole bands, but these overlap the next by at least 0.73 eV."], "on_the_method": {"known_error": "On compounds with a large volume per atom in our tests, it missed measured formation enthalpies by 0.06 eV per atom and volumes by 1.7% on average. Its competing phases and elements may have used any of our builds. Put on one zero, their energies agreed within 0.13 meV per atom in nine of ten, but about one magnetic run in fifty ended in another state."}}, "run_times": {"relaxation_and_ground_state": ["The learned potential PET-MAD, first guess at the structure, which DFT may not use (7 atoms): 11 s on 4 vCPUs (AMD EPYC).", "r²SCAN+rVV10 single point, 4 runs (7 atoms): from 16 s (144 k-points, light settings) to 21 s (48 k-points, spin-polarised) on 4 vCPUs (Intel Xeon), summing to 76 s.", "r²SCAN+rVV10 single point, 2 runs (7 atoms, spin-polarised, light settings): 7 s (144 k-points) and 10 s (162 k-points) on 16 vCPUs (Intel Xeon).", "r²SCAN+rVV10 relaxation, 6 runs (7 atoms): from 7 s (72 k-points, 2 steps) to 74 s (360 k-points, 9 steps) on 16 vCPUs (Intel Xeon), summing to 3.4 min.", "r²SCAN+rVV10 single point with band energies (7 atoms, 192 k-points, bands at 282 k-points): 17 s on 16 vCPUs (Intel Xeon).", "r²SCAN+rVV10 single point with density of states (7 atoms, 80 k-points, 640-point k-mesh for the density of states): 16 s on 16 vCPUs (Intel Xeon).", "r²SCAN+rVV10+SOC single point with density of states (7 atoms, 80 k-points, 640-point k-mesh for the density of states): 37 s on 16 vCPUs (Intel Xeon).", "Together these used 84 vCPU-minutes."]}}